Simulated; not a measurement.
{"formula": "Rh2SnAs", "space_group": "Pmn2_1", "property": "optical response and colour of a metal", "method": {"name": "r²SCAN", "program": "dft", "known_error": "In our tests on 21 metals, its reflectance near 633 nm missed the measured one by 4 percentage points in the median, but by 19 to 28 in copper, TiN and AuAl₂, and in an earlier test by 38 in VN."}, "notes": ["The spectrum is that of independent particles, without local fields or spin–orbit coupling. The free electrons' damping isn't calculated, but taken as 0.1 eV. The transitions between bands are smeared by 0.1 eV, and their lifetimes, which would smooth peaks and dips, are left out.", "A reflectance is a flat surface's at normal incidence, and the colour is that of its mirror reflection in daylight. They and ε are means over polarisations. The film is free-standing and has that mean ε, and the sunlight is AM1.5G. The sphere is far smaller than the wavelength, and a value for a range is a mean over photon energy.", "The lowest plasmon is taken as the first energy at which ε₁ rises through zero with an ε₂ under 2, or under 5 if that zero is sharp. The strongest peak of energy loss can lie far higher. Over 8 eV ε₁ often grazes zero, so the plasmon can be many eV wide, and another zero could have counted. Its energy hasn't been tested against measurement."], "structure": {"cell": {"a": 3.697, "b": 5.792, "c": 6.321}, "sites": [["Rh", "2a", 0, 0.2293, 0], ["Rh", "2a", 0, 0.7638, 0.1004], ["Sn", "2a", 0, 0.552, 0.7141], ["As", "2a", 0, 0.0596, 0.3811]], "relaxed_in": "r²SCAN", "starting_structure": "a calculated one from the Open Quantum Materials Database"}, "values": {"unscreened_plasma_energy_of_free_electrons_eV": 3.36, "least_unscreened_plasma_energy_over_polarisations_eV": 2.16, "polarisation_of_plasmon_and_onset": "along a", "lowest_plasmon_eV": 18.44, "interband_onset_eV": null, "reflectance_percent": {"450 nm": 48, "550 nm": 49, "633 nm": 52, "650 nm": 52}, "permittivity_at_633_nm": {"ε1": 7.5, "ε2": 21}, "interband_ε2": {"0.5 eV": 8.4, "0.75 eV": 15, "1 eV": 22, "1.25 eV": 22, "1.5 eV": 21, "2 eV": 20, "3 eV": 16, "5 eV": 12}, "colour_CIELAB": {"L*": 76, "a*": 1, "b*": 1, "C*": 2}, "sunlight_absorbed_by_an_opaque_piece_percent": 49, "daylight_through_a_10_nm_film_percent": 23, "width_of_hyperbolic_range_eV": 0.06, "absorption_of_a_small_sphere_in_water_um2_per_um3": {"400 to 700 nm": 12, "700 to 1350 nm": 3.6}, "mean_interband_ε2_from_800_to_2500_nm": 19}, "ground_state": {"method": "r²SCAN", "program": "dft", "energy_above_hull_meV_per_atom": 48, "magnetic_order": "none"}, "notes_on_the_results": {"notes": ["The free electrons' plasma energy is 3.36 eV (4.6 along a, 2.2 along b and 2.8 along c). The plasmon is given for light polarised along a, where the crystal conducts best. That polarisation's ε₁ first rises through zero at 0.72 eV, but with an ε₂ of 15 that is too damped to count as a plasmon. The lowest zero that is sharp, or has little loss, is the plasmon at 18.44 eV.", "Up to 8 eV, the mean ε₂ of the transitions between bands has a local peak of 23 at 1.8 eV. For light polarised along a, the ε₂ of the transitions between bands is already over 1 at 0.3 eV, the lowest energy that is looked at, so no onset is given. A clear window, in which it stays under 1 just above the plasmon, is looked for only where the plasmon lies under 5 eV.", "At 633 nm, by axis, ε is 0.38 + 21i along a, 19 + 15i along b and 3.4 + 27i along c. Depending on the polarisation, it reflects 54% along a, 46% along b and 56% along c, a contrast of 10 points.", "The absorption of a small sphere of it in water has no strong, clear peak between 0.5 and 5 eV, but rises to 40 μm² per μm³ by 5 eV. The sphere's plasmon needs ε₁ near −3.5 and a small ε₂.", "From 0.57 eV to 0.63 eV the crystal is hyperbolic: ε₁ is negative for one polarisation and positive for another, and in both larger in size than ε₂. The loss matters least at 0.62 eV, where ε is −17 + 15i along a, 14 + 13i along b and 21 + 19i along c. Its lower end is set by the positive ε₁, and just beyond it ε is 13 + 13i along b. Its upper end is set by the negative ε₁, and just beyond it ε is −13 + 15i along a.", "The remaining notes are on the crystal's structure and ground state.", "The crystal lies 48 meV per atom above another structure of this formula, one from Alexandria in space group P2_1/c."]}, "run_times": {"this_property": ["r²SCAN single point with independent-particle optics (8 atoms, 450 k-points, 225-point k-mesh for the optics, 125 bands, k·p interpolation between the k-points): 70 s on 4 vCPUs (Intel Xeon)."]}}